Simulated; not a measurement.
{"formula": "Sc4P2SeS", "space_group": "I-4m2", "property": "relaxed structure and formation energy", "method": {"name": "r²SCAN", "program": "dft", "known_error": "On compounds other than oxides and halides in our tests, it missed measured formation enthalpies by 0.06 eV per atom and volumes by 1.6% on average. Its competing phases and elements may have used any of our builds. Put on one zero, their energies agreed within 0.13 meV per atom in nine of ten, but about one magnetic run in fifty ended in another state."}, "notes": ["A learned potential took the relaxation's first steps, and DFT finished it. No distortion of lower symmetry was looked for, except any that an order of spins or orbitals brings, so the crystal may be unstable against one.", "The hull is built from a list of measured and predicted phases of these elements, in the same method. Most of those were relaxed by a learned potential and then loosely by DFT, which in a few left the potential's cell as it was.", "In our tests the cohesive energies of 22 transition metals missed by 0.4 eV per atom on average, and a compound carries its elements' errors in proportion.", "The states at the Fermi level are averaged over about 0.1 eV.", "A label such as Sc1 counts that element's sites, in the structure's order.", "The formation energy is relative to hcp Sc (ferromagnetic in r²SCAN, unlike the real metal; the moments lower that metal by about 40 meV per Sc atom), black P (measured enthalpies usually start from red P or else from white P, which lies higher), trigonal Se and orthorhombic S₈.", "Our list of phases has no other structure of this formula, so none was compared."], "values": {"formation_energy_eV_per_atom": -1.892, "energy_above_hull_meV_per_atom": 21, "cohesive_energy_eV_per_atom": 5.44, "band_gap_eV": 0.0, "states_at_fermi_level_per_eV_per_atom": 0.37, "unenhanced_sommerfeld_coefficient_mJ_per_K2_per_mol_of_atoms": 0.87, "density_g_per_cm3": 3.87, "volume_Å3_per_atom": 18.92, "magnetic_order": "none", "dimensions_of_bonding": 3, "is_polar": false, "nearest_neighbours_Å": {"Sc–P": 2.56, "Sc–S": 2.66, "Sc–Se": 2.66}, "neighbours": {"Sc1": "3 P (1 at 2.56 and 2 at 2.66 Å), 2 S at 2.66 Å, 1 Se at 2.79 Å and 10 Sc at 3.64 to 3.80 Å [ScP₃S₂Se octahedron]", "Sc2": "3 P (1 at 2.60 and 2 at 2.66 Å), 2 Se at 2.66 Å, 1 S at 2.75 Å and 10 Sc at 3.64 to 3.80 Å [ScP₃Se₂S octahedron]", "P1": "6 Sc (2 at 2.56 and 4 at 2.66 Å)", "P2": "6 Sc (2 at 2.60 and 4 at 2.66 Å)", "Se": "6 Sc (4 at 2.66 and 2 at 2.79 Å)", "S": "6 Sc (4 at 2.66 and 2 at 2.75 Å)"}, "lowest_mixture_of_other_formulas": [{"formula": "Sc2PS", "space_group": "R-3m", "share_of_atoms": 0.5, "formation_energy_eV_per_atom": -1.966, "structure_is_by_analogy": true}, {"formula": "Sc2PSe", "space_group": "P6_3/mmc", "share_of_atoms": 0.5, "formation_energy_eV_per_atom": -1.861, "structure_is_by_analogy": true}], "energy_above_that_mixture_meV_per_atom": 21}, "structure": {"cell": {"a": 5.318, "c": 10.705}, "sites": [["Sc", "4e", 0, 0, 0.2395], ["Sc", "4f", 0, 0.5, 0.0069], ["P", "2a", 0, 0, 0], ["P", "2c", 0, 0.5, 0.25], ["Se", "2b", 0, 0, 0.5], ["S", "2d", 0, 0.5, 0.75]], "relaxed_in": "r²SCAN", "before_relaxation": {"source": "a calculated one from the Alexandria database", "space_group": "I-4m2", "cell": {"a": 5.325, "c": 10.702}, "sites": [["Sc", "4e", 0, 0, 0.2396], ["Sc", "4f", 0, 0.5, 0.0063], ["P", "2a", 0, 0, 0], ["P", "2c", 0, 0.5, 0.25], ["Se", "2b", 0, 0, 0.5], ["S", "2d", 0, 0.5, 0.75]]}}, "notes_on_the_results": {"notes": ["Through its 3 P, 1 Se and 2 S, Sc1 shares edges with 12 Sc, and corners with 6 Sc (Sc–P/S/Se–Sc 175 to 180°). Through its 3 P, 2 Se and 1 S, Sc2 shares edges with 12 Sc, and corners with 6 Sc (Sc–P/Se/S–Sc 177 to 180°).", "No lower state came from starting with parallel spins."]}, "run_times": {"relaxation_and_ground_state": ["The learned potential PET-MAD, first guess at the structure, which DFT may not use (8 atoms): 13 s on 4 vCPUs (Intel Xeon).", "r²SCAN single point, 5 runs (8 atoms): from 7 s (200 k-points, light settings) to 12 s (600 k-points) on 4 vCPUs (AMD EPYC), summing to 51 s.", "r²SCAN relaxation (8 atoms, 245 k-points, 4 steps): 19 s on 4 vCPUs (AMD EPYC).", "r²SCAN single point with band energies (8 atoms, 288 k-points, bands at 153 k-points): 22 s on 4 vCPUs (AMD EPYC).", "Together these used 7.0 vCPU-minutes."]}}